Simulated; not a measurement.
{"formula": "TaPtGa", "space_group": "F-43m", "property": "second-order optical susceptibility", "method": {"name": "r²SCAN perturbation theory to third order, for the electrons at low frequency with the ions held", "program": "The DFT code, with our own scripts for the figures over directions", "known_error": "In our tests on CdTe, ZnGeP₂, GaAs and ZnO, whose gaps in r²SCAN are under 1.5 eV, the largest entries were 1.2, 1.2, 1.35 and 3.2 times those measured with infrared light (ZnO's by Zu et al., arXiv:2304.14532), and a smaller entry was far rougher."}, "notes": ["The response has local fields but no excitons, and keeps r²SCAN's own gap, which is about 1.3 eV on its k-mesh, though a mesh can miss the band edges.", "d is half of χ⁽²⁾, in Voigt's notation with x, y and z along a, b and c. Symmetry, and Kleinman's at low frequency, gives the entries that aren't listed, and all change sign in the inverted crystal.", "A powder's d is Kurtz and Perry's root mean square over orientations, which ignores phase matching. The largest d is a size, without its sign.", "A direction in square brackets is a lattice vector's.", "The values leave out spin–orbit coupling.", "The remaining notes are on the crystal's structure and ground state.", "In an intermetallic compound, boride, carbide or silicide of a transition metal, the gap in r²SCAN can be too wide as well as too narrow.", "With spin–orbit coupling a gap in r²SCAN is usually too narrow, so it needn't be nearer the real one than the gap without."], "structure": {"cell": {"a": 6.018}, "sites": [["Ta", "4a", 0, 0, 0], ["Pt", "4c", 0.25, 0.25, 0.25], ["Ga", "4b", 0.5, 0.5, 0.5]], "relaxed_in": "r²SCAN", "starting_structure": "a calculated one from the Open Quantum Materials Database"}, "values": {"powder_d_pm_per_V": 86.0, "largest_d_with_pump_and_harmonic_polarised_alike_pm_per_V": 117, "light_polarised_for_that_d": "along [111]", "d_pm_per_V": {"d14": 102}, "refractive_index": 4.292, "miller_ratio_pm_per_V": 0.016}, "ground_state": {"method": "r²SCAN", "program": "dft", "energy_above_hull_meV_per_atom": 0, "magnetic_order": "none"}, "notes_on_the_results": {"notes": ["Miller's ratio is the powder's d over the cube of the mean linear susceptibility. The run bounds its own numerical error at 0.09 pm/V in an entry of d."]}, "run_times": {"this_property": ["r²SCAN DFPT Raman tensors and χ⁽²⁾ with their ground state (3 atoms, 6×6×6 k-mesh, 11×11×11 k-mesh for the density and further k-points of its own for the field's response): 66 s on 16 vCPUs (AMD EPYC)."]}}